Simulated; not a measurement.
{"formula": "LaBr3", "space_group": "P6_3/m", "property": "relaxed structure and ground state", "method": {"name": "PBEsol", "program": "dft", "in_general": "The crystal is relaxed with density functional theory in a plane-wave PAW code, using PBEsol, a GGA functional, with spin. DFT starts from a learned potential's guess (PET-MAD or PET-OMat) where that lies near the starting structure, and from the starting structure too where the guess goes far. A few collinear magnetic orders are tried wherever a moment survives, and the relaxation keeps the starting symmetry unless such an order lowers it. All this is at 0 K, for perfectly ordered crystals, without zero-point energy, spin–orbit coupling, a Hubbard U or long-range dispersion forces."}, "values": {"volume_Å3_per_atom": 30.26, "density_g_per_cm3": 5.19, "formation_energy_eV_per_atom": -2.035, "band_gap_eV": 3.14, "least_direct_gap_eV": 3.14, "magnetic_order": "none"}, "structure": {"cell": {"a": 7.929, "c": 4.447}, "sites": [["La", "2c", "1/3", "2/3", 0.25], ["Br", "6h", 0.3858, 0.0857, 0.25]], "relaxed_in": "PBEsol", "starting_structure": "a measured one from the Crystallography Open Database", "before_relaxation": {"space_group": "P6_3/m", "cell": {"a": 7.965, "c": 4.512}, "sites": [["La", "2c", "1/3", "2/3", 0.25], ["Br", "6h", 0.3851, 0.0863, 0.25]]}}, "measured": ["Measured at an unlisted temperature: a = 7.965 Å and c = 4.512 Å (Krämer et al., Zeitschrift für anorganische und allgemeine Chemie 575, 61, 1989; COD 1540318). The relaxed volume is 2.3% smaller. In the measured cell, the relaxed fractional coordinates put every atom within 0.01 Å of its measured place."], "notes_on_the_results": {"notes": ["Relaxed LaBr₃: space group P6_3/m, 8 atoms in the primitive cell, 30.26 Å³ per atom, 5.19 g/cm³", "Neighbours: La has 9 Br (6 at 3.06 and 3 at 3.14 Å) [LaBr₉ tricapped trigonal prism]. Br has 3 La (2 at 3.06 and 1 at 3.14 Å).", "Formation energy: −2.035 eV per atom, from double hcp La (space group P6_3/mmc) and solid Br₂ (space group Cmce).", "Magnetism: no moments survive from a start with parallel spins.", "Band gap (PBEsol): 3.14 eV, direct, at Γ."]}, "run_times": {"this_calculation": ["PBEsol single point, 2 runs (8 atoms): 5 s (45 k-points, spin-polarised) and 6 s (225 k-points) on 4 vCPUs (Intel Xeon).", "PBEsol relaxation (8 atoms, 45 k-points, 5 steps): 7 s on 4 vCPUs (Intel Xeon).", "PBEsol single point with band energies, 2 runs (8 atoms, 45 k-points): 4 s (bands at 9 k-points) and 33 s (bands at 57 k-points) on 4 vCPUs (Intel Xeon).", "Together these used 3.7 vCPU-minutes."]}}